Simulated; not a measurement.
{"formula": "BaGaSbO5", "space_group": "C2/c", "property": "electric field gradients and quadrupole couplings", "method": {"name": "r²SCAN", "program": "dft", "known_error": "In our tests on 74 crystals, 83 quadrupole couplings of various elements lay typically 10% from the measured ones, and within 25% four times in five, though small ones can be far off."}, "notes": ["The gradients are for atoms at rest. Vzz is the tensor's principal value of largest size. A coupling is the size of eQVzz/h, for the isotope's tabulated quadrupole moment Q (Stone, IAEA, INDC(NDS)-0833, 2021). A site's number counts its element's sites in the structure's order.", "Spin–orbit coupling is left out, which can move the gradients at and beside Sb. In our tests it moved some heavy elements' by next to nothing, and Bi's in Bi₂Se₃ by over half.", "The remaining notes are on the crystal's structure and ground state.", "The gap in r²SCAN is typically 20 to 30% too narrow, by our tests."], "values": {"sites": {"Ba": {"Vzz_1e21_V_per_m2": 21.1, "asymmetry": 0.1, "isotope": "137Ba", "quadrupole_coupling_size_MHz": 121, "highest_NQR_line_MHz": 60.4}, "Ga": {"Vzz_1e21_V_per_m2": -1.92, "asymmetry": 0.75, "isotope": "69Ga", "quadrupole_coupling_size_MHz": 7.94, "highest_NQR_line_MHz": 4.33}, "Sb": {"Vzz_1e21_V_per_m2": 5.73, "asymmetry": 0.3, "Vzz_axis": "at 75° to its shortest bond (to O)", "isotope": "121Sb", "quadrupole_coupling_size_MHz": 75.2, "highest_NQR_line_MHz": 22.2}, "O1": {"Vzz_1e21_V_per_m2": 12.9, "asymmetry": 0.29, "isotope": "17O", "quadrupole_coupling_size_MHz": 8.01, "highest_NQR_line_MHz": 2.36}, "O2": {"Vzz_1e21_V_per_m2": 10.6, "asymmetry": 0.42, "isotope": "17O", "quadrupole_coupling_size_MHz": 6.59, "highest_NQR_line_MHz": 1.92}, "O3": {"Vzz_1e21_V_per_m2": 12.2, "asymmetry": 0.27, "isotope": "17O", "quadrupole_coupling_size_MHz": 7.53, "highest_NQR_line_MHz": 2.23}}}, "structure": {"cell": {"a": 7.058, "b": 9.5, "c": 7.449, "beta": 113.94}, "sites": [["Ba", "4e", 0, 0.3373, 0.25], ["Ga", "4e", 0, 0.6938, 0.25], ["Sb", "4a", 0, 0, 0], ["O", "4e", 0, 0.0626, 0.25], ["O", "8f", 0.0929, 0.1941, 0.5986], ["O", "8f", 0.2048, 0.4294, 0.9131]], "relaxed_in": "r²SCAN", "starting_structure": "a calculated one from the Alexandria database"}, "ground_state": {"method": "r²SCAN", "program": "dft", "energy_above_hull_meV_per_atom": 37, "magnetic_order": "none"}, "notes_on_the_results": {"notes": ["By Löwdin's projections, Sb's p orbital along the axis of Vzz holds 0.58 electrons, and the two across it 0.58 each on average. These counts move charge from anions to cations, so they compare only between sites with like neighbours, and to about 0.03 electron. In our tests an imbalance of under 0.2 electron followed the gradient poorly."]}, "run_times": {"this_property": ["r²SCAN single point with electric field gradients (16 atoms, 180 k-points): 6 s on 16 vCPUs (AMD EPYC).", "r²SCAN single point (16 atoms, 180 k-points): 11 s on 16 vCPUs (AMD EPYC).", "Together these used 4.5 vCPU-minutes."]}}